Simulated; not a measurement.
{"formula": "Ca6RhAg5", "space_group": "Cmmm", "property": "plasma frequency and Fermi velocity", "method": {"name": "r²SCAN", "program": "The DFT code and BoltzTraP2 26.3.1", "known_error": "In our tests on 28 metals, its plasma frequencies missed the measured ones by 13% in the median and were mostly too high, most of all in the magnets Fe and FeSn, at 1.7 and 2.6 times the measured."}, "notes": ["BoltzTraP2 interpolated the bands from 2236 irreducible k-points. The sums over the Fermi surface are at 300 K, without spin–orbit coupling. The plasma frequency is Drude's, unscreened. All electrons are taken to have one mean free path λ, which isn't calculated. Correlations that make electrons heavier are left out."], "values": {"plasma_frequency_eV": 5.02, "rms_fermi_velocity_1e5_m_per_s": 6.02, "resistivity_times_mean_free_path_1e-16_ohm_m2": 13.2, "lowest_plasma_frequency_eV": 4.93, "highest_plasma_frequency_eV": 5.13, "resistivity_times_mean_free_path_along_best_axis_1e-16_ohm_m2": 13.0, "resistivity_times_mean_free_path_along_worst_axis_1e-16_ohm_m2": 13.7}, "structure": {"cell": {"a": 5.135, "b": 15.367, "c": 7.288}, "sites": [["Ca", "4k", 0, 0, 0.2365], ["Ca", "8n", 0, 0.3405, 0.2425], ["Rh", "2b", 0.5, 0, 0], ["Ag", "2c", 0.5, 0, 0.5], ["Ag", "4i", 0, 0.1699, 0], ["Ag", "4j", 0, 0.1698, 0.5]], "relaxed_in": "r²SCAN", "starting_structure": "a calculated one from the Alexandria database"}, "ground_state": {"method": "r²SCAN", "program": "dft", "energy_above_hull_meV_per_atom": 32, "magnetic_order": "none"}, "notes_on_the_results": {"notes": ["The plasma frequency is 5.13 eV along a, 5.00 along b and 4.93 along c, with a root mean square of 5.02. On their own k-mesh, these sums have 0.64 states per eV and atom at the Fermi level.", "The resistivity times λ is 13.0 × 10⁻¹⁶ Ω m² along c, 13.1 along a and 13.7 along b, with a harmonic mean of 13.2."]}, "run_times": {"this_property": ["r²SCAN single point with band energies, 11 runs (12 atoms, 160 k-points): from 11 s (bands at 60 k-points) to 49 s (bands at 745 k-points) on 16 vCPUs (AMD EPYC), summing to 5.2 min.", "BoltzTraP2, band interpolation and Boltzmann transport, 5 runs (12 atoms, 8 bands): from 7 s (60 irreducible k-points) to 34 s (2,236 irreducible k-points) on 4 vCPUs (AMD EPYC), summing to 65 s.", "Together these used 87 vCPU-minutes."]}}